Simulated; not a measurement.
{"film": "amorphous Al₃O₃N", "gas": "H₂O", "method": "Plane-wave PAW DFT in VASP 6.6.1, at Γ, in fixed periodic cells with one neutral molecule or atom of the gas. The learned potential PET-MAD-S 1.6, with D3, proposed the sites and paths, and chose the optimiser's steps. Any structure here was then relaxed on r²SCAN+rVV10's own forces, with a cutoff of 400 eV and VASP's standard PAW datasets for most non-metals. Those settings also gave the vibrations, and leave multiple bonds such as N₂'s about 1% too long. Energies are single points at those structures, with more accurate datasets and a cutoff of 600 eV, in r²SCAN+rVV10, rev-vdW-DF2, PBE0-D3(BJ) and r²SCAN. The last lacks long-range dispersion, and any of them may prefer another site or path than the first's. Spin is assumed to be absent. Energies have no zero-point or thermal term, unless they say so.", "cells": "The film is modelled by 6 periodic cells, with no surface, which were chosen from 12 for a low energy and a wide gap. First the learned potential PET-MAD-S 1.6 quenched them from the melt at a median of about 60 K/ps, with springs to keep hot anions from pairing. r²SCAN, in an earlier build of our DFT code, then aged each by keeping whichever of over 100 local disturbances lowered it, and r²SCAN+rVV10 relaxed it to zero stress. This case tried 5 of them, with their atoms relaxed again in VASP.", "check_against_measurements": "This case has no verdict of its own. r²SCAN+rVV10's medians, with zero-point energy, were compared with measurements by marks that were set beforehand. For He, Ne, H₂, O₂, Ar and N₂ in plain, melt-quenched amorphous SiO₂ they're 0.07 eV from silica glass's heats of solution on average, and five bind too strongly. That passes the mark of 0.1 eV, but is 64% of their mean size, so it shows little more than that they're small. SiO₂ of ordinary density that was built by bond switching does the same.", "known_errors": "These are in r²SCAN+rVV10, with percentages of the values' mean size. A case's cells scatter by 0.12 eV (33%) on average, as a standard deviation, so a median of five is itself rough. In cells of 22 films, nearly all of light elements, eight k-points, relaxing at the final settings, or single points in a second code (our DFT code) each moved the value by at most 0.006 eV (under 2%) on average, as did eight copies of the cell with one molecule, in the learned potential. A harder search from another seed found a site more than 0.05 eV lower in 1 of 30 cells, by 0.38 eV (57% of that one).", "film_alone": {"atoms_in_a_cell": {"Al": 48, "N": 16, "O": 48}, "density_g_per_cm3": 3.17, "median_gap_at_Γ_eV": {"r²SCAN+rVV10": 3.64, "rev-vdW-DF2": 3.13, "PBE0-D3(BJ)": 5.35, "r²SCAN": 3.71}}, "definitions": "A cell's energy of solution is that of moving one molecule or atom from the vacuum to the lowest site found in that cell, and is negative where it binds. The gas has to stay whole, with no new covalent bond, though it may bind to a metal's ion, and H₂O, NH₃, HF and H₂ to any cation. The potential relaxed it from dozens of starts in each cell, and r²SCAN+rVV10 from the lowest few of those. A real film also has rare sites that cells so small lack, which could hold the first of a gas more tightly. The gas's vibrations are harmonic, with the film held. One whose force constant is negative or under 0.05 eV/Å² is listed as soft, and is raised to that wherever it's used. The film's strain energy is that of its atoms as they stand, with the gas taken away, minus the relaxed film's. Two of the film's atoms count as bonded up to 0.33 Å beyond their covalent radii's sum, but not a metal to a metal, Si or Ge, nor two cations that only share an edge. A bond is listed as broken or made only if their distance also changes by more than 0.5 Å.", "cells_with_a_value": 5, "doubts": ["Some of these results are doubtful; see the notes after them."], "free_gas_in_r²SCAN+rVV10": {"bonds_Å": [0.964, 0.965], "wavenumbers_per_cm": [1610, 3790, 3910]}, "median_energy_of_solution_eV": {"r²SCAN+rVV10": -0.22, "rev-vdW-DF2": -0.04, "PBE0-D3(BJ)": -0.2, "r²SCAN": 0.04}, "methods_with_dispersion_agree": {"on_the_sign": true, "spread_eV": 0.18, "as_a_percent_of_r²SCAN+rVV10's": 82}, "r²SCAN+rVV10's_median_with_the_gas's_zero-point_energy_eV": -0.09, "by_cell": {"cell 1": {"energy_above_the_free_gas_eV": {"r²SCAN+rVV10": -0.19, "rev-vdW-DF2": -0.04, "PBE0-D3(BJ)": -0.14, "r²SCAN": 0.08}, "r²SCAN+rVV10": {"zero-point_energy_above_the_free_gas's_eV": 0.14, "gas's_wavenumbers_per_cm": [250, 300, 470, 550, 750, 880, 1630, 3300, 3380], "gas's_bonds_Å": [0.987, 0.991], "nearest_contacts_Å": "H···O 1.77, H···O 1.80, O···Al 1.99, H···O 2.40, O···O 2.45, H···Al 2.50", "gas's_Bader_charge": -0.08, "from_its_centre_to_the_untouched_film's_nearest_atom_Å": 1.88, "film's_largest_move_Å": "O 0.65", "film's_strain_energy_eV": 0.92, "film's_bonds_changed": {"broken": {"Al–O": 1}, "made": {"Al–O": 1}}, "gas's_atoms_from_its_centre_Å": "O 0.01 0.02 -0.06; H -0.84 0.05 0.44; H 0.62 -0.43 0.57", "film's_atoms_within_4_Å_of_that_centre": "Al 0.30 1.85 -0.80; O 0.56 0.83 -2.31; O -1.65 -0.61 1.86; O 0.68 -1.57 1.96; N -0.42 2.50 0.87; Al -0.77 -0.26 -2.56; O -2.18 0.17 -1.55; O 2.12 1.77 -0.58; Al -0.98 -2.22 1.49; O -0.80 -2.76 -0.19; Al 2.26 0.50 -1.92; O 1.11 0.96 2.68; O 2.00 -1.37 -1.93; Al -0.27 -0.23 3.09; Al 0.91 2.62 2.10; Al 2.50 -2.12 1.92; Al -1.75 2.53 2.24; Al 0.62 -3.78 -0.01; N -0.17 3.47 -1.70; N -0.59 -2.09 -3.20; Al -3.60 -0.85 -1.28; Al -3.42 -0.15 1.91; O -3.20 1.65 1.64"}}, "cell 2": {"energy_above_the_free_gas_eV": {"r²SCAN+rVV10": 0.29, "rev-vdW-DF2": 0.33, "PBE0-D3(BJ)": 0.33, "r²SCAN": 0.57}, "r²SCAN+rVV10": {"zero-point_energy_above_the_free_gas's_eV": 0.13, "gas's_wavenumbers_per_cm": [260, 370, 500, 850, 950, 1040, 1630, 2760, 3080], "gas's_bonds_Å": [0.996, 1.014], "nearest_contacts_Å": "H···O 1.52, H···O 1.57, O···Al 1.93, H···Al 2.26, H···Al 2.34, H···N 2.37", "gas's_Bader_charge": -0.13, "from_its_centre_to_the_untouched_film's_nearest_atom_Å": 1.6, "film's_largest_move_Å": "O 0.98", "film's_strain_energy_eV": 1.43, "film's_bonds_changed": {"made": {"Al–O": 1}}, "gas's_atoms_from_its_centre_Å": "O 0.04 -0.04 0.03; H -0.93 -0.19 -0.22; H 0.36 0.85 -0.27", "film's_atoms_within_4_Å_of_that_centre": "Al 1.14 -1.55 0.53; O 1.32 2.03 -0.37; O -0.46 -1.99 1.37; O -2.44 -0.60 -0.03; N 1.17 -1.92 -1.44; Al -1.89 -1.02 1.65; Al 1.22 -0.32 -2.47; O 1.12 1.47 2.08; O -1.14 2.28 1.20; Al 2.37 1.29 0.84; N 0.17 1.17 -2.62; N 2.81 -0.54 0.86; Al 0.10 3.17 0.28; O -1.93 0.44 2.68; Al -0.60 1.73 2.82; Al -1.35 2.15 -2.34; Al 1.71 2.24 -2.18; Al -0.22 -3.13 -1.71; O 2.74 0.73 -2.27; Al -2.92 -2.03 -0.98; O 1.61 -3.18 1.25; N -1.23 3.45 -1.04; O -1.79 -2.47 -2.41; O -2.80 1.11 -2.49; Al -2.46 3.02 0.35"}}, "cell 3": {"energy_above_the_free_gas_eV": {"r²SCAN+rVV10": -0.47, "rev-vdW-DF2": -0.27, "PBE0-D3(BJ)": -0.45, "r²SCAN": -0.21}, "r²SCAN+rVV10": {"zero-point_energy_above_the_free_gas's_eV": 0.13, "gas's_wavenumbers_per_cm": [290, 410, 590, 860, 1140, 1240, 1650, 2470, 2710], "gas's_bonds_Å": [1.027, 1.029], "nearest_contacts_Å": "H···O 1.42, H···O 1.52, O···Al 1.86, H···Al 2.33, O···O 2.34, H···O 2.35", "gas's_Bader_charge": -0.12, "from_its_centre_to_the_untouched_film's_nearest_atom_Å": 2.0, "film's_largest_move_Å": "O 0.39", "film's_strain_energy_eV": 1.19, "film's_bonds_changed": {"made": {"Al–O": 1}}, "gas's_atoms_from_its_centre_Å": "O 0.05 -0.04 -0.03; H -0.56 0.70 -0.40; H -0.24 -0.05 0.95", "film's_atoms_within_4_Å_of_that_centre": "Al 1.90 0.14 -0.10; O -1.74 1.42 -0.71; O 1.66 -1.60 0.63; O -0.43 0.71 2.25; O 1.42 1.43 -1.45; O -2.33 -1.28 0.52; Al 0.68 1.98 1.88; Al -2.79 0.02 -0.51; O 0.25 -1.00 -2.72; Al 1.06 -2.72 -0.63; N 2.35 1.37 1.32; O 0.03 2.97 0.56; Al 0.87 0.65 -2.93; Al -1.39 -1.72 -2.48; Al 1.10 3.05 -0.88; O 3.24 -0.42 -1.14; N -0.72 -3.14 -1.27; O 0.37 -1.76 3.09; Al 2.19 -1.74 2.38; O -0.65 1.67 -3.25; Al -2.19 -3.03 -0.03; Al -1.86 2.47 -2.13; Al -0.69 -0.20 3.70; N -3.01 -0.93 -2.11; Al -1.80 3.33 0.66; Al -2.89 -1.61 2.17"}}, "cell 4": {"energy_above_the_free_gas_eV": {"r²SCAN+rVV10": -0.22, "rev-vdW-DF2": 0.01, "PBE0-D3(BJ)": -0.2, "r²SCAN": 0.04}, "r²SCAN+rVV10": {"zero-point_energy_above_the_free_gas's_eV": 0.14, "gas's_wavenumbers_per_cm": [250, 370, 510, 650, 770, 950, 1650, 2870, 3500], "gas's_bonds_Å": [0.978, 1.01], "nearest_contacts_Å": "H···O 1.58, H···O 1.69, O···Al 1.90, H···Al 2.44, H···O 2.47, O···O 2.50", "gas's_Bader_charge": -0.09, "from_its_centre_to_the_untouched_film's_nearest_atom_Å": 2.11, "film's_largest_move_Å": "Al 0.31", "film's_strain_energy_eV": 0.88, "film's_bonds_changed": "none", "gas's_atoms_from_its_centre_Å": "O 0.03 0.06 0.00; H -0.21 -0.43 -0.80; H -0.33 -0.53 0.74", "film's_atoms_within_4_Å_of_that_centre": "Al 0.06 1.96 0.08; O -0.84 -1.87 -1.43; O -0.74 -1.82 1.55; O -1.68 1.85 -0.35; O 2.04 -0.78 1.38; O 2.05 1.72 0.04; N 0.15 1.67 2.24; O 0.29 2.23 -1.78; Al 2.94 0.06 0.01; Al 1.50 0.49 2.49; Al -2.91 0.76 0.24; O 1.66 -0.56 -2.54; Al -0.81 -3.00 0.26; Al 0.49 -1.91 -2.61; Al -2.40 -1.07 -2.02; Al 1.54 -2.51 1.61; O -2.73 0.50 1.93; Al -1.52 1.16 2.95; N -3.39 -0.82 -0.50; O 0.89 -3.52 0.23; O -2.22 0.50 -2.88; Al -1.02 1.94 -2.98; O -0.10 3.77 0.82; Al 1.87 1.03 -3.30; Al -1.80 -1.82 3.00"}}, "cell 5": {"energy_above_the_free_gas_eV": {"r²SCAN+rVV10": -0.71, "rev-vdW-DF2": -0.52, "PBE0-D3(BJ)": -0.64, "r²SCAN": -0.45}, "r²SCAN+rVV10": {"zero-point_energy_above_the_free_gas's_eV": 0.14, "gas's_wavenumbers_per_cm": [250, 310, 360, 600, 860, 1080, 1610, 2840, 3590], "gas's_bonds_Å": [0.977, 1.013], "nearest_contacts_Å": "H···O 1.58, H···O 1.89, O···Al 2.05, H···O 2.25, H···O 2.51, H···Al 2.52", "gas's_Bader_charge": -0.07, "from_its_centre_to_the_untouched_film's_nearest_atom_Å": 2.27, "film's_largest_move_Å": "O 0.33", "film's_strain_energy_eV": 0.71, "film's_bonds_changed": "none", "gas's_atoms_from_its_centre_Å": "O -0.07 0.00 -0.01; H 0.58 -0.22 -0.71; H 0.48 0.27 0.80", "film's_atoms_within_4_Å_of_that_centre": "Al -1.10 1.66 -0.63; O -0.40 1.14 -2.22; O 1.40 0.90 1.93; O -2.39 0.91 0.36; O -0.12 2.68 0.40; O 2.32 -0.41 -1.40; O 1.01 -2.84 -0.37; O -0.28 -2.13 2.21; Al -3.05 -0.43 -0.60; Al 1.14 2.57 1.59; Al 2.57 -1.92 -0.47; O -2.62 -1.92 0.34; Al -2.00 -1.75 1.95; Al 1.04 -2.90 1.43; N 2.61 -1.90 1.43; N -1.85 -0.18 3.01; Al 2.43 -0.35 2.56; O 2.11 2.39 -1.58; Al 1.01 1.84 -2.94; Al 3.26 1.12 -1.13; Al -2.79 1.22 2.06; N -2.94 0.47 -2.26; Al -0.36 -1.07 3.67; O -1.85 3.32 -1.17"}}}, "notes_on_the_results": {"doubts": ["The gas broke up or bonded to the film in 365 of the learned potential's 770 relaxations to a site. Those runs are left out. Many starts force it into tight places, so that share isn't a likelihood. Such a reaction could hold it more tightly, or carry it through in another form."]}, "run_times": ["r²SCAN+rVV10 relaxation and vibrations of the free gas, in VASP (3 atoms): 507 s on 16 vCPUs (Intel Xeon).", "single points in r²SCAN+rVV10, then rev-vdW-DF2, then r²SCAN, then PBE0-D3(BJ), in VASP, 11 runs (3 to 115 atoms): 158 to 1,632 s each on 16 vCPUs (AMD EPYC, Intel Xeon).", "r²SCAN+rVV10 relaxation of the film alone, in VASP, 8 runs (112 atoms): 139 to 713 s each on 16 vCPUs (AMD EPYC).", "the search for sites and paths with the learned potential PET-MAD-S 1.6, 5 runs (115 atoms): 1,714 to 3,473 s each on 16 vCPUs (AMD EPYC, Intel Xeon).", "r²SCAN+rVV10 relaxation of the gas at a site, in VASP, 14 runs (115 atoms): 124 to 352 s each on 16 vCPUs (AMD EPYC, Intel Xeon).", "single points in r²SCAN+rVV10, in VASP, 5 runs (112 atoms): 193 to 246 s each on 16 vCPUs (AMD EPYC, Intel Xeon).", "r²SCAN+rVV10 vibrations of the gas in the held film, in VASP, 5 runs (115 atoms): 652 to 914 s each on 16 vCPUs (AMD EPYC, Intel Xeon).", "r²SCAN+rVV10 search for the saddle at a top, in VASP, 3 runs (115 atoms): 311 to 2,185 s each on 16 vCPUs (AMD EPYC, Intel Xeon)."]}